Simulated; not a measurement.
{"formula": "La2BiRhO6", "space_group": "P2_1/c", "property": "elastic stiffness", "method": {"name": "r²SCAN, from the stresses under strains of about 1% with the atoms relaxed, at 0 K", "program": "dft", "known_error": "In our tests of r²SCAN on semiconductors and insulators without moments, the bulk modulus was typically 6% from the measured one (167 crystals), and the shear modulus 4%, mostly too high (57)."}, "notes": ["The constants are the independent ones, in Voigt's notation, with x along a and y in the plane of a and b.", "The first three moduli are a polycrystal's, as Hill's means of Reuss's and Voigt's bounds, and they give the sound speeds and the Debye temperature. The hydrostatic bulk modulus is a single crystal's, in the limit of zero pressure. The minimum conductivity is Cahill's estimate of what vibrations alone would carry in the same solid fully disordered, at high temperature, and isn't the crystal's.", "An elastically stable crystal can still have unstable vibrations.", "The values leave out spin–orbit coupling.", "The remaining notes are on the crystal's structure and ground state.", "In our tests on compounds of Rh, Ir, Pd, Pt or Au with oxygen or a halogen, the gap in r²SCAN was typically 30 to 50% narrower than HSE06's, which may itself be too wide.", "With spin–orbit coupling a gap in r²SCAN is usually too narrow, so it needn't be nearer the real one than the gap without."], "structure": {"cell": {"a": 5.723, "b": 6.073, "c": 9.925, "beta": 123.61}, "sites": [["La", "4e", 0.272, 0.0628, 0.75], ["Bi", "2a", 0, 0, 0], ["Rh", "2d", 0.5, 0, 0.5], ["O", "4e", 0.1454, 0.0531, 0.2694], ["O", "4e", 0.2642, 0.6845, 0.0589], ["O", "4e", 0.3936, 0.2111, 0.067]], "relaxed_in": "r²SCAN", "starting_structure": "a calculated one from the Alexandria database"}, "values": {"bulk_modulus_GPa": 158, "shear_modulus_GPa": 47.4, "young_modulus_GPa": 129, "poisson_ratio": 0.36, "elastically_stable": true, "elastic_constants_GPa": {"C11": 208, "C12": 162, "C13": 106, "C22": 245, "C23": 116, "C33": 219, "C44": 50.5, "C55": 31.7, "C66": 78.6, "C15": -2.4, "C25": 11.7, "C35": -3.0, "C46": 7.2}, "density_g_per_cm3": 7.93, "hydrostatic_bulk_modulus_GPa": 156, "bulk_modulus_bounds_GPa": [156, 160], "shear_modulus_bounds_GPa": [43.4, 51.3], "universal_anisotropy_index": 0.94, "bulk_over_shear_modulus": 3.34, "young_moduli_along_x_y_z_GPa": [93.7, 106, 154], "linear_compressibilities_along_x_y_z_per_TPa": [2.55, 1.09, 2.76], "longitudinal_sound_speed_km_per_s": 5.28, "transverse_sound_speed_km_per_s": 2.44, "mean_sound_speed_km_per_s": 2.75, "debye_temperature_K": 337, "minimum_lattice_thermal_conductivity_W_per_m_K": 0.96}, "ground_state": {"method": "r²SCAN", "program": "dft", "energy_above_hull_meV_per_atom": 105, "magnetic_order": "none"}, "run_times": {"this_property": ["r²SCAN relaxation in a fixed cell for the elastic constants, 9 runs (20 atoms, 72 k-points): from 7 s (2 steps) to 23 s (5 steps) on 16 vCPUs, summing to 2.5 min."]}}